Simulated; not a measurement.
{"formula": "Li2GeMoN4", "space_group": "I-4", "property": "band gap", "method": {"name": "HSE06, without phonons or spin–orbit coupling, but for the values that name the coupling", "program": "dft", "known_error": "In our tests on 150 semiconductors to which it gave 1 to 4 eV, HSE06 missed the measured gap by 0.3 eV on average, and was up to about 1 eV too narrow in ionic ones."}, "notes": ["HSE06's band edges were sought on its k-mesh, at points where the ground state's bands lie at or near their edges, and where its own levels pointed to a narrower gap. So a place that symmetry doesn't fix is usually taken from those bands, and is only rough.", "Coordinates of k are in the reciprocal axes of the conventional cell."], "values": {"band_gap_eV": 2.77, "gap_type": "indirect", "valence_top_at": "near k = (0.05, 0.44, 0)", "conduction_bottom_at": "zone-boundary point k = (0, 0, 1)", "least_direct_gap_eV": 2.88, "least_direct_gap_at": "zone-boundary point k = (0, 0, 1)", "band_gap_with_spin_orbit_eV": 2.75}, "structure": {"cell": {"a": 4.687, "c": 8.615}, "sites": [["Li", "2a", 0, 0, 0], ["Li", "2c", 0, 0.5, 0.25], ["Ge", "2b", 0, 0, 0.5], ["Mo", "2d", 0, 0.5, 0.75], ["N", "8g", 0.2023, 0.2475, 0.6262]], "relaxed_in": "r²SCAN", "starting_structure": "a calculated one from the Alexandria database"}, "ground_state": {"method": "r²SCAN", "program": "dft", "energy_above_hull_meV_per_atom": 65, "band_gap_eV": 1.97, "magnetic_order": "none"}, "notes_on_the_results": {"notes": ["The gap with spin–orbit coupling is HSE06's, less the 0.02 eV that the coupling takes from the gap in r²SCAN on this structure."]}, "run_times": {"this_property": ["HSE06 single point with band energies (8 atoms, 5×5×5 k-mesh, bands at 6 k-points): 13 s on 16 vCPUs (Intel Xeon).", "r²SCAN+SOC single point with band energies (8 atoms, 5×5×5 k-mesh, with a search for the band edges over many further k-points): 7 s on 16 vCPUs (Intel Xeon).", "Together these used 5.3 vCPU-minutes.", "Of these, the runs added for a study of the band edges with spin–orbit coupling (methods run: r²SCAN+SOC) used 1.9 vCPU-minutes.", "A calculation may also rest on runs that weren't added for it."]}}